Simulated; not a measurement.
{"formula": "YWC2", "space_group": "Pnma", "property": "Seebeck coefficient against doping and temperature", "of": {"carriers": "electrons"}, "method": {"name": "Boltzmann equation at a constant relaxation time, on r²SCAN's bands with spin–orbit coupling", "program": "The DFT code and BoltzTraP2 26.3.1", "known_error": "In our tests on six undoped semimetals at 300 K, it had the wrong sign in four, and missed the measured coefficients by 9 to 177 μV/K. In later tests with the DFT code on ScAs and WSi₂, whose bands overlap by over 1 eV, it had the right signs, and missed their small coefficients by up to 7 μV/K. Our only test on a doped crystal whose bands overlap by over 0.1 eV in r²SCAN was Cu₃SbSe₄, which is really a semiconductor, and there it missed measured coefficients by up to 340 μV/K. Our checks add no k-points between the lines that a note describes, so a value can occasionally be off by several times what they show, above all where many bands cross near an edge, as in a supercell."}, "notes": ["Each mass is that of one parabolic band with as many electrons and the same conductivity or Seebeck coefficient. Those are of the electrons alone, and count the undoped crystal's own among them.", "The values without an axis are for grains of all orientations side by side.", "While one sign of carrier conducts, the coefficient depends on how the relaxation time changes with energy, and not on its length. The second set of values has scattering in proportion to the density of states, which in doped crystals missed measurements by more, nearly always falling short, and sometimes had the wrong sign. Among undoped semimetals it had the measured sign in CoSi, NbP, NbAs, TaAs and ScAs, but on r²SCAN's bands not in Fe₂VAl.", "The highest power factor is sought among the dopings of 10¹⁷ to 10²¹ per cm³ that give the coefficient the carriers' own sign, and leave the Fermi level within 0.5 eV of the overlap.", "Doping only moves the Fermi level in the static crystal's bands, which is crude at 10²¹ per cm³. Phonon drag and polarons are left out, and whether the crystal can be so doped or so heated isn't calculated."], "caution": "Some of these results are doubtful; see the notes after them.", "structure": {"cell": {"a": 5.721, "b": 3.379, "c": 10.775}, "sites": [["Y", "4c", 0.0868, 0.25, 0.1372], ["W", "4c", 0.4026, 0.25, 0.8888], ["C", "4c", 0.1587, 0.25, 0.7529], ["C", "4c", 0.2206, 0.25, 0.4824]], "relaxed_in": "r²SCAN", "starting_structure": "a calculated one from the Materials Project"}, "values": {"net_doping_per_cm3": [1e+18, 1e+19, 1e+20, 1e+21], "seebeck_coefficient_microvolt_per_K": {"300 K": [-1, -1, -1, 1], "600 K": [-1, -1, -1, 0], "900 K": [-4, -4, -3, -4]}, "seebeck_coefficient_with_scattering_by_density_of_states_microvolt_per_K": {"300 K": [10, 10, 10, 14], "600 K": [15, 15, 15, 18], "900 K": [12, 12, 13, 14]}, "seebeck_coefficient_by_axis_microvolt_per_K": {"a": {"300 K": [3, 3, 3, 9], "600 K": [9, 9, 10, 14], "900 K": [14, 14, 14, 16]}, "b": {"300 K": [4, 4, 4, 5], "600 K": [9, 9, 9, 9], "900 K": [10, 10, 10, 9]}, "c": {"300 K": [-11, -11, -11, -9], "600 K": [-21, -21, -21, -19], "900 K": [-32, -32, -32, -30]}}, "conductivity_over_relaxation_time_1e18_per_ohm_m_s": {"300 K": [190, 190, 190, 190], "600 K": [190, 190, 190, 190], "900 K": [190, 190, 190, 190]}, "conductivity_over_relaxation_time_by_axis_1e18_per_ohm_m_s": {"a": {"300 K": [100, 100, 100, 100], "600 K": [100, 100, 100, 97], "900 K": [99, 99, 98, 96]}, "b": {"300 K": [270, 270, 270, 270], "600 K": [270, 270, 270, 270], "900 K": [280, 280, 270, 270]}, "c": {"300 K": [190, 190, 190, 200], "600 K": [190, 190, 190, 200], "900 K": [180, 180, 190, 200]}}, "undoped_seebeck_coefficient_microvolt_per_K": {"300 K": -1, "600 K": -1, "900 K": -4}, "undoped_seebeck_coefficient_with_scattering_by_density_of_states_microvolt_per_K": {"300 K": 10, "600 K": 15, "900 K": 12}, "undoped_seebeck_coefficient_by_axis_microvolt_per_K": {"a": {"300 K": 3, "600 K": 9, "900 K": 14}, "b": {"300 K": 4, "600 K": 9, "900 K": 10}, "c": {"300 K": -11, "600 K": -21, "900 K": -32}}, "undoped_conductivity_over_relaxation_time_1e18_per_ohm_m_s": {"300 K": 190, "600 K": 190, "900 K": 190}, "undoped_conductivity_over_relaxation_time_by_axis_1e18_per_ohm_m_s": {"a": {"300 K": 100, "600 K": 100, "900 K": 99}, "b": {"300 K": 270, "600 K": 270, "900 K": 280}, "c": {"300 K": 190, "600 K": 190, "900 K": 180}}, "undoped_carriers_of_each_sign_per_cm3": {"300 K": 1.9e+21, "600 K": 2e+21, "900 K": 2.3e+21}, "fermi_level_above_the_conduction_band_bottom_eV": {"300 K": [0.31, 0.31, 0.31, 0.35], "600 K": [0.3, 0.3, 0.31, 0.35], "900 K": [0.3, 0.3, 0.3, 0.34]}, "conductivity_mass_in_electron_masses": {"300 K": [0.58, 0.58, 0.59, 0.67], "600 K": [0.63, 0.63, 0.64, 0.71], "900 K": [0.7, 0.7, 0.71, 0.77]}, "seebeck_mass_in_electron_masses": {"300 K": [1.2, 1.2, 1.2, 1.2], "600 K": [1.3, 1.3, 1.3, 1.3], "900 K": [1.4, 1.4, 1.4, 1.4]}, "highest_power_factor_over_relaxation_time_1e10_W_per_m_K2_s": {"300 K": null, "600 K": null, "900 K": null}, "doping_at_that_power_factor_per_cm3": {"300 K": null, "600 K": null, "900 K": null}, "seebeck_coefficient_at_that_power_factor_microvolt_per_K": {"300 K": null, "600 K": null, "900 K": null}, "overlap_of_these_bands_eV": 0.67}, "ground_state": {"method": "r²SCAN", "program": "dft", "energy_above_hull_meV_per_atom": 6, "magnetic_order": "none"}, "notes_on_the_results": {"notes": ["The undoped crystal's own electrons and holes change the coefficient by 10 μV/K or more up to 10²¹ per cm³ at 300 K, up to 10²¹ at 600 K and up to 10²¹ at 900 K, and the second set's often at heavier doping and lower temperature too. Those values, of which some even have their sign reversed, hang on the overlap, and on giving electrons and holes the same relaxation time. r²SCAN can close a real gap. HSE06 gives these bands no gap.", "The bands have an overlap of 0.67 eV, against an overlap of 0.73 eV without spin–orbit coupling. A narrow gap or an overlap can change much with the method, and these results with it.", "Within 0.3 eV of their bottom, the conduction bands have minima at a point near k = (0, 0.28, 0.22) (4 valleys) and at a point near k = (0.26, 0.21, 0) (4 valleys, 0.25 eV higher). Here k is in the reciprocal axes of the conventional cell. Valleys with a barrier of under 15 meV between them count as one. Where two bands cross, the interpolation can make the crossing look like a valley.", "The sums count the calculated bands' states within 1.2 eV of the band edges, with BoltzTraP2's limit on the Fermi function's argument (fd._FD_XMAX) set to 60. For the second set, our script finds the mean squared velocity at each energy in bins of 0.005 meV, on up to eight randomly shifted k-meshes.", "BoltzTraP2 interpolated the bands from 2,519 k-points that symmetry leaves distinct, and misses further points in and around the overlap by about 3 meV. The crystal's lattice planes lie up to 10.8 Å apart, so each k-point near a band edge was put on a line of 12 across the zone, at right angles to those planes. As a check, the sums were repeated with lines of half as many, and with a Fourier series that is smoother from one line to the next, and on a coarser mesh of the interpolated bands, each time with other random shifts. That changes the given tables of Seebeck coefficients and conductivities by 3% or less, with a coefficient's size taken as at least 86 μV/K and at most 500. Any that it changes by over 5%, or doesn't give, is null, as is an axis's coefficient wherever its conductivity is. So is any mass or power factor that rests on one, or itself changes by over 10%, or whose best doping isn't settled.", "If the real crystal has a gap, even HSE06 may leave it too narrow or closed, since the structure was relaxed without one, which can move the bonds that set it.", "The undoped values hang on the overlap, and the coefficient above all on the assumption that electrons and holes have the same relaxation time. At 300, 600 and 900 K the two sets disagree even in its sign, so the bands alone don't settle it."]}, "run_times": {"this_property": ["r²SCAN+SOC single point with band energies, 12 runs (16 atoms, 252 k-points): from 30 s (bands at 48 k-points) to 2.3 min (bands at 246 k-points) on 16 vCPUs, summing to 20 min.", "BoltzTraP2, band interpolation and Boltzmann transport, 4 runs (16 atoms, 12 bands): from 73 s to 3.1 min (both of those: 2,519 irreducible k-points) on 4 vCPUs, summing to 7.8 min.", "BoltzTraP2, band interpolation and search for valleys (16 atoms, 12 bands, 807 irreducible k-points): 20 s on 4 vCPUs (Intel Xeon).", "Together these used 5.8 vCPU-hours."]}}